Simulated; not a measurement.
{"material": "amorphous Sb₃₂Te₅₅Se₁₃", "nominal_atomic_percent": {"Sb": 32.0, "Se": 13.0, "Te": 55.0}, "how_its_cells_were_made": "A learned potential (a NEP) cooled 6 melts of about 100 atoms (starting temperature 1200 K) at 0.7 to 2.1 K/ps, under 0.3 GPa, and another, PET-MAD, annealed them. VASP, in r²SCAN+rVV10 without spin, then relaxed each glass's atoms and volume at 0 K. The melts were cooled under a load, which was chosen to bring six trial glasses near their measured densities. So fast a quench leaves more disorder than a real glass has, and the composition may really crystallise or unmix.", "cell": "Number 3 of 4. One cell's values scatter about the glass's.", "atoms_in_the_cell": {"Sb": 32, "Se": 13, "Te": 55}, "structure": {"method": "A learned potential's quench, last relaxed in r²SCAN+rVV10 by our DFT code.", "cubic_cell_side_angstrom": 15.079, "positions_angstrom": {"Sb": [[2.62, 13.69, 5.98], [0.75, 2.21, 4.41], [1.36, 10.16, 7.29], [4.64, 2.45, 3.1], [14.98, 13.62, 2.81], [12.98, 13.35, 14.03], [10.59, 3.62, 8.47], [5.93, 9.28, 2.0], [4.07, 3.2, 13.4], [12.13, 7.03, 7.16], [8.34, 1.62, 4.0], [1.18, 13.54, 9.88], [5.47, 14.02, 8.8], [6.09, 13.06, 1.14], [4.2, 13.89, 13.05], [0.29, 10.17, 0.06], [1.08, 6.29, 6.0], [8.36, 4.77, 1.16], [7.94, 10.64, 13.28], [9.48, 11.39, 2.93], [10.88, 8.28, 11.41], [1.04, 0.53, 13.1], [0.92, 7.62, 12.06], [13.56, 5.41, 2.67], [8.01, 7.05, 7.88], [11.72, 3.9, 14.65], [11.46, 0.07, 2.41], [6.09, 4.16, 10.19], [10.43, 0.04, 7.1], [14.23, 2.45, 10.27], [8.98, 11.91, 9.55], [3.82, 7.22, 8.97]], "Se": [[9.66, 14.12, 4.04], [3.5, 12.25, 8.29], [13.35, 0.14, 4.19], [14.17, 14.96, 10.95], [6.78, 11.61, 3.3], [14.68, 8.46, 6.38], [9.95, 5.67, 14.21], [12.3, 1.86, 7.51], [2.04, 8.46, 14.26], [0.75, 11.95, 5.32], [6.75, 3.13, 13.51], [2.04, 0.04, 3.48], [13.85, 9.14, 12.14]], "Te": [[12.57, 8.16, 2.72], [0.12, 9.17, 2.79], [6.56, 9.15, 9.43], [7.77, 1.11, 10.12], [12.5, 11.32, 5.43], [7.92, 7.81, 11.78], [4.5, 5.98, 11.62], [3.46, 0.56, 10.96], [7.2, 0.7, 12.85], [10.82, 11.01, 12.13], [9.98, 10.03, 5.44], [6.84, 12.47, 11.4], [14.32, 0.34, 0.42], [10.55, 8.95, 8.66], [2.3, 9.4, 10.33], [12.72, 5.46, 9.42], [13.81, 4.7, 5.48], [12.38, 12.07, 1.38], [10.1, 14.6, 10.02], [8.42, 2.0, 6.99], [6.25, 6.43, 0.09], [5.77, 5.14, 7.55], [9.41, 6.83, 2.9], [3.09, 3.61, 5.27], [12.89, 8.28, 14.5], [6.78, 4.15, 3.85], [0.67, 3.39, 12.55], [3.34, 0.79, 15.01], [3.31, 10.32, 3.11], [13.91, 5.64, 13.97], [10.76, 2.87, 3.06], [8.69, 5.29, 10.57], [11.47, 2.23, 12.33], [8.99, 8.94, 1.15], [1.08, 6.33, 2.4], [2.35, 12.01, 1.12], [5.6, 0.19, 4.7], [1.41, 5.64, 8.78], [0.39, 14.97, 7.26], [6.83, 0.71, 1.45], [12.43, 12.65, 7.85], [4.54, 1.07, 7.13], [0.87, 3.36, 1.8], [9.99, 5.27, 6.25], [5.58, 10.28, 6.76], [1.7, 12.5, 12.71], [3.51, 8.41, 6.09], [1.27, 2.44, 8.3], [7.58, 12.89, 7.15], [5.27, 10.29, 14.53], [8.7, 12.66, 0.06], [10.64, 15.04, 13.74], [14.32, 11.28, 9.41], [7.21, 8.4, 5.35], [4.05, 4.84, 0.69]]}}, "density": {"method": "The volume that VASP's r²SCAN+rVV10 gave after the learned potential's quench.", "known_error": "It was about 4% under the measured density in 32 chalcogenide glasses and films.", "g_per_cm3": 5.78}, "thermal_conductivity": {"method": "Calculated by the harmonic theory of Allen and Feldman, in r²SCAN+rVV10 without spin, by our plane-wave PAW DFT code. That relaxed the cell's atoms again at its volume, to 0.003 eV/Å, and found its force constants by perturbation theory, at 300 eV and Γ. They were interpolated to 4×4×4 wavevectors. The long-ranged forces of the Born charges are left out in this cell, and the levels there are smeared by 0.05 eV. A mode's diffusivity sums its couplings to the others by the heat flux, and we gave that sum's delta function a Gaussian's standard deviation of 0.28 meV, which is four spacings of the lower half of the modes. The modes have Bose–Einstein statistics, and the structure is frozen at every temperature. Anharmonicity, the long free paths of sound waves, any electrons' heat and a film's interfaces are left out.", "known_error": "It usually reads low, and it failed its check on changes. For about 35 chalcogenide glasses and films at room temperature, it gave a median of about 0.75 of the measured value, and 0.6 to 1.15 for eight in ten. Most bulk selenides read about 0.7, as did Ge₂Sb₂Te₅, the best-measured film, while one laboratory's films and two Te-rich glasses mostly read high. It followed the changes among bulk Ge–Ga–Se glasses, but among like tellurides it did worse than assuming none. Other temperatures are unchecked, and many such glasses soften or crystallise below 600 K.", "at_300_k_w_per_m_k": 0.164, "along_x_y_and_z_at_300_k_w_per_m_k": [0.167, 0.17, 0.154], "by_temperature_w_per_m_k": {"100 K": 0.152, "150 K": 0.159, "200 K": 0.162, "250 K": 0.163, "300 K": 0.164, "400 K": 0.164, "500 K": 0.165, "600 K": 0.165}, "notes_on_the_results": {"cautions": ["Its response to a field was very uneven, or off by over 10% by the program's estimate, so it was run again without the field."]}}, "notes_on_the_results": {"remarks": ["1 of the 6 melts showed Bragg peaks at first, and ended amorphous only when cooled again, faster.", "2 of the 6 melts ended with crystallites or stacked layers, and are left out."]}, "run_times": ["r²SCAN+rVV10 relaxation, perturbation theory with a field and Allen–Feldman sums in our DFT code (100 atoms): 3,212 s on 16 vCPUs (AMD EPYC).", "r²SCAN+rVV10 relaxation, perturbation theory and Allen–Feldman sums in our DFT code (100 atoms): 3,146 s on 16 vCPUs (AMD EPYC)."]}